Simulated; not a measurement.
{"formula": "Ba3As2P4O16", "space_group": "C2/c", "property": "point defect", "of": {"defect": "interstitial O"}, "method": {"name": "DD-RSH-CAM supercell at one k-point, with the atoms held where r²SCAN left them after a search in PBEsol, and corrected for its size", "program": "VASP 6.6.1, with our DFT code for the band gap and the permittivities, and pydefect 0.10.1 for the correction"}, "notes": ["Charges from 0 to −2 were calculated, in a supercell of 100 atoms whose images lie 11.2 Å apart. There, at one mean-value k-point, away from Γ, VASP relaxed nine defect structures with PBEsol, and then, with r²SCAN, the best at each charge that the defect held. A relaxation stops, often at its first step in the second functional, once it is predicted to gain under 4 meV more in the first or 8 meV in the second, and that gain is counted. One that runs out of steps may have up to 50 meV left. The size correction (after Kumagai and Oba) uses a static permittivity of 7.0 to 10.0 by axis.", "VASP then ran DD-RSH-CAM on four of the defect's structures and on the perfect cell, with the atoms held. Those are the states that were stable in r²SCAN or might become so, and the hybrid hasn't tested any other charge. The valence-band top is the perfect cell's highest level, moved by r²SCAN's step from its k-point to the true top, and the gap of 8.4 eV is DD-RSH-CAM's by our DFT code. DD-RSH-CAM's share of exact exchange falls from 100% at short range to 34% at long range, which is the inverse of the crystal's electronic permittivity, and is half way between at 0.4 Å.", "Only its likeliest places were calculated, so a lower one may have been missed. Only the nearest neighbours are listed, so longer bonds may be left out.", "In our tests on nine oxides of Zn, Cd or main-group metals, DD-RSH-CAM's gap was always wider than the measured one, by 0.7 eV on average. So this gap may be too wide, and levels may lie nearer one edge or both than is given.", "The remaining notes are on the crystal's structure and ground state.", "The gap in r²SCAN is typically 20 to 30% too narrow, by our tests."], "caution": "Some of these results are doubtful; see the notes after them.", "structure": {"cell": {"a": 20.761, "b": 8.51, "c": 8.934, "beta": 107.73}, "sites": [["Ba", "4e", 0, 0.0321, 0.25], ["Ba", "8f", 0.2125, 0.0695, 0.7742], ["As", "8f", 0.0946, 0.4818, 0.6779], ["P", "8f", 0.1185, 0.2011, 0.0099], ["P", "8f", 0.1413, 0.3057, 0.4436], ["O", "8f", 0.0657, 0.2972, 0.3834], ["O", "8f", 0.0838, 0.07, 0.072], ["O", "8f", 0.0844, 0.3641, 0.0389], ["O", "8f", 0.1027, 0.1924, 0.8319], ["O", "8f", 0.163, 0.381, 0.6169], ["O", "8f", 0.1647, 0.4337, 0.339], ["O", "8f", 0.1823, 0.1588, 0.4561], ["O", "8f", 0.1945, 0.2054, 0.0928]], "relaxed_in": "r²SCAN", "starting_structure": "a guess, made by putting other elements into another crystal's structure, and relaxing or resizing it with learned potentials"}, "values": {"host_band_gap_eV": 8.4, "stable_charges": [0, -2], "further_charges_may_be_stable": true, "transition_levels": [{"charges": "0/-2", "above_valence_band_eV": 4.61, "below_conduction_band_eV": 3.78}]}, "ground_state": {"method": "r²SCAN", "program": "our DFT code", "energy_above_hull_meV_per_atom": 0, "magnetic_order": "none"}, "notes_on_the_results": {"notes": ["As the Fermi level rises through the gap, the defect's charge goes from 0 to −2. (0/−2) lies 4.61 eV above the valence-band top and 3.78 eV below the conduction-band bottom. It takes more than one electron at once (negative U), and there the charge −1 lies 0.81 eV higher. No positive state was found to be stable in the gap.", "Counting from the valence-band top, the study from r²SCAN's energies, in HSE06's gap of 6.2 eV, has (0/−2) at 2.91 eV. That puts (0/−2) 3.26 eV below HSE06's conduction-band bottom.", "At a charge of −2, it has 2 As at 1.80 Å, and 2 O atoms have moved 0.7 Å away from it. At a charge of 0, it has 1 As at 1.60 Å.", "At a charge of 0, DD-RSH-CAM leaves a force of 1.8 eV/Å, net of any in the perfect cell, on an atom, so that state might gain up to some tenths of an eV by relaxing.", "No run was made at a positive charge, since the search stops where PBEsol shows no level of the defect's own for more holes, so such a state isn't ruled out."], "on_the_method": {"known_error": "This sort of defect wasn't checked systematically, but donors' levels deeper than 0.1 eV were 0.4 eV from measured ones on average, and anion vacancies' 0.2 eV."}}, "run_times": {"this_property": ["Our DFT code, r²SCAN DFPT permittivity and Born charges with their ground state (50 atoms, 15 k-points, further k-points of its own for the field's response): 64 s on 16 vCPUs (Intel Xeon).", "Our DFT code, RPA@r²SCAN dielectric matrix at one q-point with its ground state (50 atoms, 1 k-point, 3,136 empty bands, 100 eV screening cutoff): 2.5 min on 16 vCPUs (AMD EPYC).", "Our DFT code, DD-RSH-CAM single point (50 atoms, 9 k-points): 4.7 min on 16 vCPUs (AMD EPYC).", "Our DFT code, DD-RSH-CAM's screened stand-in single point with band energies (50 atoms, 9 k-points, bands at 3 k-points): 8.0 min on 16 vCPUs (Intel Xeon).", "Our DFT code, r²SCAN single point (50 atoms, 15 k-points): 16 s on 16 vCPUs (Intel Xeon).", "Our DFT code, HSE06 single point with band energies (50 atoms, 9 k-points, bands at 3 k-points): 8.6 min on 16 vCPUs (Intel Xeon).", "Our DFT code, r²SCAN single point with band energies (50 atoms, 36 k-points, bands at 4 k-points): 11 s on 16 vCPUs (AMD EPYC).", "Our DFT code, r²SCAN DFPT Γ-point phonons, permittivity and Born charges with their ground state (50 atoms, 15 k-points, further k-points of its own for the field's response): 4.7 min on 16 vCPUs (Intel Xeon).", "pydefect, finite-size charge corrections, 16 runs: 2 to 6 s each on 4 vCPUs (AMD EPYC), summing to 57 s.", "Its runs, timed or not, include those on the perfect crystal, and the semilocal search for the defect's structures."]}}